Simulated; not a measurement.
{"formula": "Fe2NiCu", "space_group": "P4mm", "property": "orbital make-up of the electronic states", "method": {"name": "r²SCAN, with Löwdin's projections of the states", "program": "our DFT code", "known_error": "In our tests on 61 crystals, our DFT code and VASP agreed within 0.05 eV on a centre and 1 point on a share nine times in ten, but another choice of orbitals often changes a share by 10 to 60% of itself, and typically moves a centre by 0.1 eV, or by 0.3 for an early metal's d and 0.7 for a metal's p."}, "notes": ["Our DFT code projects the states on free atoms' orbitals, made orthogonal by Löwdin's method, and our own script averages over energy, so counts and shares are approximate.", "A shell's centre is the mean energy of the middle 80% of its filled states, over all its element's atoms, and its marks are the means around their 10% and 90% points. Its count includes its share of the bonds, so a formally empty shell has one too.", "Energies are from the Fermi level, and states are counted down to −12 eV. A shell may have gaps between its marks, so its centre is a mean and needn't be a level. Weight in a distant band can pull a mark far out, and the centre too.", "Densities of states are of both spins, and are converged to about 5%, except beside narrow peaks and in dips. Those at the Fermi level are averaged over about 0.1 eV, so beside a steep edge they take in its tail.", "The rest of the states lies in shells that aren't named, such as most elements' outer s, or in no orbital, as between the atoms. Most metals' empty p shells aren't projected on, so their neighbours' counts and shares take in part of that weight.", "The remaining notes are on the crystal's structure and ground state.", "r²SCAN puts the magnetic metals Cr, Fe and Co too low in energy beside many of their compounds, so one that has been made can seem unstable, most of all where that element is among its competing phases.", "r²SCAN can give a metal moments that are too large, or that the real one lacks, and can choose the wrong order."], "structure": {"cell": {"a": 2.495, "c": 7.362}, "sites": [["Fe", "1a", 0, 0, 0], ["Fe", "1b", 0.5, 0.5, 0.2624], ["Ni", "1a", 0, 0, 0.5022], ["Cu", "1b", 0.5, 0.5, 0.7429]], "relaxed_in": "r²SCAN", "starting_structure": "a calculated one from the Alexandria database"}, "values": {"filled_shells": {"Fe 3d": {"electrons_per_atom": 6.7, "centre_eV": -2.83, "lower_mark_eV": -4.9, "upper_mark_eV": -0.9}, "Ni 3d": {"electrons_per_atom": 8.9, "centre_eV": -1.93, "lower_mark_eV": -4.0, "upper_mark_eV": -0.7}, "Cu 3d": {"electrons_per_atom": 9.7, "centre_eV": -3.25, "lower_mark_eV": -4.7, "upper_mark_eV": -1.7}}, "states_at_the_fermi_level_per_eV_per_atom": 0.67, "mean_states_per_eV_per_atom_in_ranges_from_the_fermi_level": {"−1.5 to 0 eV": 1.3, "−0.3 to 0 eV": 0.67, "0 to 0.3 eV": 0.61, "0 to 1.5 eV": 0.66}, "shares_at_the_fermi_level_percent": {"Fe 3d": 44, "Ni 3d": 27, "Cu 3d": 7, "the rest": 22}, "states_at_the_fermi_level_per_eV_per_atom_of_its_element": {"Fe 3d": 0.58, "Ni 3d": 0.72, "Cu 3d": 0.19}}, "ground_state": {"method": "r²SCAN", "program": "our DFT code", "energy_above_hull_meV_per_atom": 86, "magnetic_order": "ferromagnetic"}, "notes_on_the_results": {"notes": ["Within 1.5 eV of the Fermi level the density of states, per eV and atom and averaged over about 0.1 eV, is highest (2.01) at −1.10 eV. Within 1.5 eV of the Fermi level it is lowest (0.44) at +0.65 eV."]}, "run_times": {"this_property": ["Our DFT code, r²SCAN single point with density of states (4 atoms, 980 k-points, 6,084-point k-mesh for the density of states, spin-polarised): 2.5 min on 4 vCPUs (Intel Xeon)."]}}